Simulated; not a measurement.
{"formula": "CuCo3(PO4)4", "space_group": "Pm", "property": "lattice thermal conductivity", "of": {"temperature_K": 300}, "method": {"name": "the phonons' Boltzmann equation with three-phonon, four-phonon and isotope scattering but none by spins, and wave-like tunnelling between branches, on forces from r²SCAN+U", "program": "The DFT code, phono3py 4.13 and FourPhonon 1.3, with our own scripts for the force constants", "known_error": "In our test of r²SCAN near 300 K on 44 crystals that are bonded in three dimensions, it lay typically 13% above single crystals' measured values and 50% above polycrystals', and one in ten was off by a factor of 2. None of those was a metal or a magnet, or held hydrogen."}, "notes": ["The crystal is taken as perfectly ordered, and any mixing of its elements on one kind of site, as in a solid solution, would usually lower the conductivity, and greatly if their masses differ widely.", "The conductivity is a mean over directions, for the perfect lattice as it is at 0 K, whether or not that survives to this temperature.", "The strongest bonds set the cubic forces' share, which says little of a loosely held atom.", "The carriers' medians are weighted by the heat that each mode carries, and that of the free path needn't be the product of the other two. These medians follow whichever modes still carry the heat, so more scattering can raise them.", "The carriers' speed along a direction is only its part that way, and the figures that name no direction are of the mean.", "Branches are counted from the lowest at each wavevector.", "The phonons' mesh has 315 wavevectors, and a listed mode's share of the heat is that of all its equivalent wavevectors together. The modes nearest Γ also stand for the longer waves that the mesh misses, so their shares, and those of the lowest frequencies, depend on the mesh. The four-phonon rates are sampled at random, so the lifetime and share of a mode that is scattered mostly that way can be far off.", "Tunnelling between branches is in the conductivity, and is left out of the shares of the heat and of the medians.", "An element's sites are numbered in the order in which the structure lists them.", "The heat capacity and the diffusivity too are the vibrations' alone.", "Wavevectors q are in the reciprocal axes of the conventional cell.", "The remaining notes are on the crystal's structure and ground state.", "r²SCAN binds monovalent Cu in oxides too weakly against divalent Cu and the metal, by about 0.1 eV for each Cu atom in our test against measurement. So it makes Cu₂O unstable against CuO and Cu, though the real one is stable.", "In our tests on oxides, the gap in r²SCAN with a U missed measured ones by 0.5 eV on average, and was about as often too wide as too narrow.", "r²SCAN+U can choose the wrong magnetic order, or give one to a crystal that really has none."], "caution": "Some of these results are doubtful; see the notes after them.", "structure": {"cell": {"a": 4.776, "b": 5.814, "c": 9.816, "beta": 93.09}, "sites": [["Cu", "1a", -0.0167, 0, 0.0042], ["Co", "1a", 0.2908, 0, 0.5221], ["Co", "1b", 0.4162, 0.5, 0.0946], ["Co", "1b", 0.7743, 0.5, 0.5952], ["P", "1a", 0.4599, 0, 0.2068], ["P", "1a", 0.7765, 0, 0.7066], ["P", "1b", 0.248, 0.5, 0.4058], ["P", "1b", 0.9295, 0.5, 0.9047], ["O", "1a", 0.0871, 0, 0.6886], ["O", "1a", 0.1383, 0, 0.1758], ["O", "1a", 0.5058, 0, 0.3609], ["O", "1a", 0.7258, 0, 0.8598], ["O", "1b", 0.1841, 0.5, 0.2536], ["O", "1b", 0.5686, 0.5, 0.4299], ["O", "1b", 0.6202, 0.5, 0.9228], ["O", "1b", 1.001, 0.5, 0.7544], ["O", "2c", 0.0962, 0.3023, 0.9814], ["O", "2c", 0.1108, 0.2923, 0.478], ["O", "2c", 0.5901, 0.2135, 0.1414], ["O", "2c", 0.6122, 0.2024, 0.6336]], "relaxed_in": "r²SCAN+U (U = 2.3 eV on Co)", "starting_structure": "a calculated one from the Alexandria database"}, "values": {"conductivity_W_per_m_K": 3.4, "conductivity_by_axis_W_per_m_K": {"a": 2.6, "b": 4.6, "c": 3.0}, "principal_conductivities_W_per_m_K": [2.1, 3.6, 4.6], "isotopically_pure_conductivity_W_per_m_K": 3.4, "conductivity_in_100_nm_grains_W_per_m_K": 2.8, "conductivity_by_axis_within_one_100_nm_grain_W_per_m_K": {"a": 2.0, "b": 4.0, "c": 2.3}, "frequency_below_which_heat_is_carried_in_100_nm_grains_cm-1": {"50%": 79, "90%": 215}, "percent_of_heat_by_the_lowest_three_branches_in_100_nm_grains": 59, "lattice_thermal_diffusivity_mm2_per_s": 1.4, "isochoric_heat_capacity_MJ_per_m3_K": 2.41, "heat_carriers": {"median_free_path_nm": 17, "median_speed_km_per_s": 3.0, "median_lifetime_ps": 4.6, "percent_of_heat_capacity_that_carries_half_the_heat": 1.1}, "heat_carriers_along_the_best_direction": {"median_speed_km_per_s": 2.5, "median_lifetime_ps": 3.4, "percent_of_heat_capacity_that_carries_half_the_heat": 1.2}, "heat_carriers_along_the_worst_direction": {"median_speed_km_per_s": 1.8, "median_lifetime_ps": 5.0, "percent_of_heat_capacity_that_carries_half_the_heat": 0.53}, "frequency_below_which_heat_is_carried_cm-1": {"50%": 69, "90%": 183}, "percent_of_heat_by_frequency_cm-1": {"0 to 50": 31, "50 to 100": 41, "100 to 150": 14, "150 to 200": 6, "200 to 250": 3, "250 to 300": 2, "over 300": 4}, "percent_of_heat_by_branch": {"1": 17, "2": 26, "3": 24, "4": 5, "5": 5, "6": 3, "7 to 72": 21}, "modes_that_carry_the_most_heat": [{"branch": 2, "at": "q = (1/9, 1/7, 0)", "equivalent_wavevectors": 4, "frequency_cm-1": 44, "speed_km_per_s": 4.2, "lifetime_ps": 23, "percent_of_heat": 4.3}, {"branch": 3, "at": "q = (0, 0, 1/5)", "equivalent_wavevectors": 2, "frequency_cm-1": 38, "speed_km_per_s": 5.0, "lifetime_ps": 22, "percent_of_heat": 2.8}, {"branch": 3, "at": "q = (1/9, 0, 0)", "equivalent_wavevectors": 2, "frequency_cm-1": 38, "speed_km_per_s": 4.8, "lifetime_ps": 17, "percent_of_heat": 2.4}, {"branch": 2, "at": "q = (1/9, 0, −1/5)", "equivalent_wavevectors": 2, "frequency_cm-1": 32, "speed_km_per_s": 3.3, "lifetime_ps": 40, "percent_of_heat": 2.3}, {"branch": 3, "at": "q = (1/9, 1/7, 0)", "equivalent_wavevectors": 4, "frequency_cm-1": 64, "speed_km_per_s": 5.9, "lifetime_ps": 5.9, "percent_of_heat": 2.1}, {"branch": 2, "at": "q = (0, 1/7, 0)", "equivalent_wavevectors": 2, "frequency_cm-1": 30, "speed_km_per_s": 3.6, "lifetime_ps": 20, "percent_of_heat": 1.8}, {"branch": 1, "at": "q = (1/9, 0, 1/5)", "equivalent_wavevectors": 2, "frequency_cm-1": 34, "speed_km_per_s": 3.2, "lifetime_ps": 34, "percent_of_heat": 1.7}, {"branch": 3, "at": "q = (1/9, 0, 1/5)", "equivalent_wavevectors": 2, "frequency_cm-1": 59, "speed_km_per_s": 4.5, "lifetime_ps": 16, "percent_of_heat": 1.5}], "heat_capacity_weighted_anharmonic_linewidth_percent_of_frequency": 2.1, "cubic_forces_at_classical_thermal_displacements_percent_of_harmonic": 14, "four_phonon_percent_of_heat_carrying_phonons_scattering": 17, "tunnelling_percent_of_conductivity": 11}, "ground_state": {"method": "r²SCAN+U", "program": "dft", "energy_above_hull_meV_per_atom": 82, "magnetic_order": "antiferromagnetic", "kind_of_order_is_decided_in_this_method": false}, "notes_on_the_results": {"notes": ["The force constants were fitted to the forces in 64 randomly displaced supercells, without the long-range forces of Born charges, which couldn't be calculated.", "The direction of the lowest principal value lies 37° from a.", "The forces are those of the antiferromagnetic state that was calculated, at 0 K. Its spins or orbitals then have less symmetry than the crystal, so the fit averages the force constants over their domains, and misses the harmonic forces by 2.6%. Heat that the spins carry is left out, and so is their scattering of phonons. That scattering would lower the lattice's part, above all where the spins are disordered. In our test at 300 K, MnF₂, MnO and MnTe, and NiO and Fe₂O₃ with a U, came out at 0.7 to 1.4 times their measured conductivities, but Cr₂O₃ at 3.4 times.", "The conductivity would be 23% higher without four-phonon scattering, and 1% lower in the relaxation-time approximation.", "Our own correction for the longest sound waves, which phono3py's mesh samples poorly, gives 12% of the conductivity.", "The grains' walls are taken to scatter every phonon. The conductivity in grains includes 0.39 W/(m K) of tunnelling, which was calculated again with the walls' scattering added to the modes' widths. The values by axis within one grain include tunnelling.", "Tunnelling isn't calculated again for the mean values without four-phonon scattering and with one isotope of each element, but is held at 0.39 W/(m K).", "By the fitted force constants, the lowest optical mode at Γ is 69 cm⁻¹, moving the atoms mostly along a, with 44% of its kinetic energy on O, 30% on Co (10% on Co2) and 17% on P; and the lowest mode of the waves that double the cell, at q = (0, 0, 1/2), is 44 cm⁻¹, moving the atoms mostly along a, with 40% of its kinetic energy on O, 30% on Co (12% on Co3 and 10% on Co1), 18% on P and 12% on Cu. A mode can be low because its atoms are heavy, so these shares needn't show which atom is held most loosely.", "A separate calculation of its harmonic spectrum, by frozen waves, found no imaginary mode at its own wavevectors.", "The remaining notes are on the crystal's structure and ground state.", "Started from a learned potential's guess instead, DFT relaxes the crystal into another form, with space group Pm and 11.42 Å³ per atom, which is 12 meV per atom lower, and which the energy above the hull doesn't count.", "In its magnetic order, a distortion shifts atoms by up to 0.01 Å, which is averaged out in the structure that is given."]}, "run_times": {"this_property": ["Drawing of randomly displaced supercells: 6 s on 4 vCPUs (AMD EPYC).", "r²SCAN+U single point, 26 runs (spin-polarised): from 13 min to 67 min (both of those: 240 atoms, 12 k-points) on 32 vCPUs, summing to 15 h.", "r²SCAN+U single point, 44 runs (spin-polarised): from 11 min (192 atoms, 12 k-points) to 2.1 h (240 atoms, 12 k-points) on 16 vCPUs, summing to 31 h.", "r²SCAN+U single point, with its SCF unconverged, 6 runs (240 atoms, spin-polarised): from 2.5 h to 9.7 h (both of those: 12 k-points) on 32 vCPUs (Intel Xeon), summing to 34 h.", "r²SCAN+U single point, out of memory, 3 runs (240 atoms, spin-polarised): from 12 s (8 k-points) to 39 s (18 k-points) on 32 vCPUs, summing to 68 s.", "r²SCAN+U single point, unfinished (240 atoms, 12 k-points, spin-polarised): 5.0 h on 32 vCPUs (Intel Xeon).", "PBEsol+U single point, 8 runs (48 atoms, spin-polarised): from 33 s (18 k-points) to 3.1 min (96 k-points) on 16 vCPUs (Intel Xeon), summing to 10 min.", "PBEsol+U search for the lowest filling of the orbitals (48 atoms, 8 k-points, spin-polarised, light settings): 2.8 min on 16 vCPUs (Intel Xeon).", "PBEsol+U relaxation (48 atoms, 45 k-points, spin-polarised, 7 steps): 86 s on 16 vCPUs (AMD EPYC).", "PBEsol+U single point with band energies, 2 runs (48 atoms, 96 k-points, spin-polarised): 4.2 min (bands at 53 k-points) and 7.4 min (bands at 181 k-points) on 16 vCPUs (Intel Xeon).", "phono3py and FourPhonon, phonon Boltzmann transport with three-phonon scattering and randomly sampled four-phonon processes, after a fit of force constants to given forces (24 atoms, 315 three-phonon q-points): 34 min on 16 vCPUs (AMD EPYC).", "Together these used 2224 vCPU-hours."]}}